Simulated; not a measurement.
{"formula": "Y6MnGa2", "space_group": "P-62m", "property": "Bader charges", "method": {"name": "r²SCAN, with Bader's analysis of the density", "program": "our DFT code", "known_error": "In our tests on over 100 crystals, our DFT code's and VASP's mean charges of an element differed by 0.01 e in the median, and by about 0.3 e at most, in perchlorates, where our DFT code's match a calculation with all the electrons."}, "notes": ["Sites are numbered by element in the order of the structure's list, and are given only where an element's atoms differ by 0.05 e or more.", "A Bader charge is not an oxidation state: in a salt it's usually smaller, and in an alloy it also counts how the atoms share the space.", "Our own script averages the atoms' charges, and gives any maximum of the density on a bond between two like atoms of a non-metal or metalloid to those atoms.", "Electrons between the atoms, as in an electride, count as an atom's unless the density has a maximum there.", "The remaining notes are on the crystal's structure and ground state.", "r²SCAN can give a metal moments that are too large, or that the real one lacks, and can choose the wrong order."], "values": {"mean_charges_e": {"Y": 1.21, "Mn": -2.72, "Ga": -2.26}, "charges_of_unlike_sites_e": {"Y1": 1.31, "Y2": 1.1}, "mean_basin_volumes_Å3": {"Y": 21.0, "Mn": 39.3, "Ga": 38.5}}, "structure": {"cell": {"a": 8.398, "c": 3.964}, "sites": [["Y", "3f", 0.4039, 0, 0], ["Y", "3g", 0.7406, 0, 0.5], ["Mn", "1a", 0, 0, 0], ["Ga", "2d", "1/3", "2/3", 0.5]], "relaxed_in": "r²SCAN", "starting_structure": "a calculated one from the Alexandria database"}, "ground_state": {"method": "r²SCAN", "program": "our DFT code", "energy_above_hull_meV_per_atom": 61, "magnetic_order": "ferrimagnetic"}, "run_times": {"this_property": ["Our DFT code, r²SCAN single point with Bader charges (9 atoms, 468 k-points, spin-polarised): 1.9 min on 4 vCPUs (AMD EPYC)."]}}